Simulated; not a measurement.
{"formula": "Sr2CuF8", "space_group": "P-1", "property": "band gap", "method": {"name": "HSE06, without phonons or spin–orbit coupling", "program": "dft", "known_error": "We have no test on such magnets, and in our tests on 44 magnetic insulators of 3d metals HSE06 missed the measured gap by 0.7 eV on average."}, "notes": ["The least direct gap is taken within one spin.", "HSE06's band edges were sought on its k-mesh, at points where the ground state's bands lie at or near their edges, and where its own levels pointed to a narrower gap. So a place that symmetry doesn't fix is usually taken from those bands, and is only rough.", "Coordinates of k are in the reciprocal axes of the conventional cell.", "The remaining notes are on the crystal's structure and ground state.", "r²SCAN can choose the wrong magnetic order, or give one to a crystal that really has none."], "caution": "The crystal's structure or ground state is in some doubt; see the notes after the results.", "structure": {"cell": {"a": 4.546, "b": 4.897, "c": 7.328, "alpha": 71.6, "beta": 76.77, "gamma": 82.43}, "sites": [["Sr", "2i", 0.3426, 0.4345, 0.3074], ["Cu", "1a", 0, 0, 0], ["F", "2i", 0.2304, 0.694, 0.962], ["F", "2i", 0.1874, 0.3838, 0.6692], ["F", "2i", 0.3093, 0.9198, 0.5055], ["F", "2i", 0.7576, -0.0401, 0.8575]], "relaxed_in": "r²SCAN", "starting_structure": "a calculated one from the Alexandria database"}, "values": {"band_gap_eV": 2.92, "gap_type": "indirect", "valence_top_at": "zone-boundary point k = (0.5, 0, 0.5)", "conduction_bottom_at": "zone-boundary point k = (0.5, 0.5, 0)", "least_direct_gap_eV": 2.99, "least_direct_gap_at": "near k = (0.22, 0.11, 0.39)", "sizes_of_the_largest_moments_within_atomic_spheres_μB": {"F": 0.48}}, "ground_state": {"method": "r²SCAN", "program": "dft", "energy_above_hull_meV_per_atom": 87, "band_gap_eV": 1.22, "magnetic_order": "ferromagnetic", "kind_of_order_is_decided_in_this_method": false}, "notes_on_the_results": {"notes": ["Both edges belong to the minority spin.", "The remaining notes are on the crystal's structure and ground state.", "The crystal's relaxation moved far from the starting structure.", "Started from a learned potential's guess instead, DFT relaxes the crystal into another form, with space group P-1 and 12.85 Å³ per atom, which is 63 meV per atom lower, and which the energy above the hull doesn't count.", "The magnetic order is undecided, since the lowest states are too close to rank with confidence.", "The gap depends on the order: in r²SCAN and on the same k-points, another state, with opposed spins and no net moment, has a gap that is 0.06 eV wider."]}, "run_times": {"this_property": ["HSE06 single point with band energies (11 atoms, 60 k-points, bands at 8 k-points, spin-polarised): 35 s on 16 vCPUs (AMD EPYC)."]}}